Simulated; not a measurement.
{"step": "CH3CH2CH2CH3* → CH3CH2CH2CH2* + H*", "face": "Ni(111)", "about": "Part of a network of reactions for the thermal atomic layer deposition of Ni on itself. The slab was cut from the crystal at rev-vdW-DF2's lattice (a = 3.497 Å), and is 6.1 Å thick, with its lowest 50% of atoms held. It's a magnet in rev-vdW-DF2, with up to 0.7 μB on an atom, and the learned potentials that proposed its structures take no spin. In rev-vdW-DF2's tests of this slab with Cl, CO and an adatom, a finer k-mesh than the energies' moved an energy of adsorption by up to 0.01 eV (0.8%), a wider cell (where the site was the same) by 0.007 eV (0.4%), and more held layers by 0.01 eV (0.6%), where the percentages are of those energies' mean size. r²SCAN+rVV10 makes the clean slab a stronger magnet than rev-vdW-DF2 does (0.81 μB an atom against 0.65), and can stand apart on it: counted from CH₄ and H₂, it puts a C atom 0.48 eV higher, against at most 0.13 on the pure metals without spin.", "method": "Plane-wave PAW DFT in our DFT code. rev-vdW-DF2 made the structures and vibrations, from starts that learned potentials proposed, and r²SCAN+rVV10, optB88-vdW and RPBE are single points on those structures. optB88-vdW is close kin to rev-vdW-DF2, so their agreement shows little, and RPBE has no dispersion, so it binds large fragments too weakly. A star marks what is adsorbed. Each fragment is alone in its cell on a clean face, where a film that grows is crowded and rough. Energies are electronic, with no zero-point energy unless they say so. The slab is Ni64, with its lowest 32 atoms held, in a cell of 0.85 nm² by 25 Å, with a dipole correction. Its k-mesh is 2×2 shifted for structures and 3×3 shifted for energies, which are extrapolated from a Gaussian smearing of 0.2 eV. Each energy had a search for lower electronic states. rev-vdW-DF2's also tested for a magnet, and the other methods have spin only where it found one. Wavenumbers are with the slab held still, so by the reduced mass the stretch of a bond to one of its atoms is too low, by up to about half where that atom is much the lighter. Reactants and products are each at their lowest found, and apart, from runs that aren't among those timed here. Free molecules and solids were relaxed in rev-vdW-DF2 too, in cells and meshes of their own, and each method has one cutoff for them and the slab. Atoms count as bonded within 1.22 times the sum of their covalent radii plus 0.1 Å, and hollows of different stacking aren't told apart.", "search": "The learned potential PET-MAD began 18 scans and 40 guesses with the bonds half made, and refined the lowest, which it also tried at 24 other places. Another learned potential climbed from 32 copies of the lowest tops. DFT tried 4 of the lowest paths, and a lower one may exist. Moves between sites and conformers are taken to be faster than the step. One calculator jumped between all these structures, which is the likely cause of any warning on its trajectory's energy.", "known_errors": ["Against 15 barriers of small molecules on Ru, Rh, Ir and NiAl, derived from measurements (three are those of functionals that match molecular beams, one of them RPBE), the mean absolute error was 0.41 eV (46% of the mean size) in rev-vdW-DF2, 0.50 (55%) in r²SCAN+rVV10, 0.35 (39%) in optB88-vdW and 0.16 (18%) in RPBE. On average rev-vdW-DF2 put the 7 from the gas 0.56 eV (77%) too low, the 5 splittings on the surface 0.29 eV (31%) too low and the 3 recombinations 0.28 eV (22%) too high. In rev-vdW-DF2, 29 differences between them of over 0.2 eV (0.87 on average) were 58% off, and 86% had the right sign. So rev-vdW-DF2 missed our pass mark (0.2 eV and 25%, with differences under 50% off and 85% right in sign). RPBE met it. Trends between faces are barely tested. No measured case had a halogen, a precursor or a large ligand, or was on Mo or a silicide.", "A random 162 steps were searched again on PET-MAD alone, about three times as hard and from another seed. In rev-vdW-DF2 its top was over 0.1 eV lower (about 14% of a typical barrier) in 24, and that much higher in 11. Only 10 of the lower ones were converged saddles that lead to the products, and those were at most 0.5 eV lower.", "As a test of the program alone, VASP made r²SCAN+rVV10 single points on the same structures for 1099 steps of smaller fragments without spin. Its barriers differed from our DFT code's by a mean 0.004 eV (0.6% of their mean size), and by at most 0.03."], "outcome": "The top is a saddle that was converged on DFT's forces, with a negative curvature along its mode. DFT relaxations from its two sides gave the structures before and after it. Those could stop at 0.05 eV/Å, so either may be a shelf and no true minimum.", "top_above_the_reactants_eV": {"rev-vdW-DF2": 0.76, "r²SCAN+rVV10": 0.86, "optB88-vdW": 0.87, "RPBE": 1.04, "range": "0.28 eV, 32% of their mean size (0.11 eV without RPBE)"}, "top_above_the_free_molecule_eV": {"rev-vdW-DF2": 0.3, "r²SCAN+rVV10": 0.28, "optB88-vdW": 0.29, "RPBE": 1.36, "range": "1.08 eV, 194% of their mean size (0.02 eV without RPBE)", "signs": "agree"}, "reaction_energy_eV": {"rev-vdW-DF2": 0.09, "r²SCAN+rVV10": 0.03, "optB88-vdW": 0.3, "RPBE": 0.62, "range": "0.59 eV, 227% of their mean size (0.27 eV without RPBE)", "signs": "too near zero to tell"}, "rates": {"about": "By transition-state theory, at kT/h over the highest in free energy of the top and the two sides, with no tunnelling, diffusion or count of equivalent paths. Where two fragments meet, a constant is per site, and is to be multiplied by both coverages. The adsorbate's atoms vibrate harmonically on a rigid slab, with imaginary modes and those under 50 cm⁻¹ raised to that, which understates the entropy of what is loosely bound.", "°C": [200, 300, 400], "forward": {"rev-vdW-DF2_zero_point_change_to_the_top_eV": -0.15, "rev-vdW-DF2_prefactor_over_the_top_at_300_°C_per_s": "6.4e+11", "log10_rate_constant_per_s": {"rev-vdW-DF2": [5.3, 6.5, 7.3], "r²SCAN+rVV10": [4.3, 5.6, 6.6], "optB88-vdW": [4.2, 5.5, 6.5], "RPBE": [2.4, 4.0, 5.2], "range": [2.9, 2.5, 2.1], "range_without_RPBE": [1.1, 1.0, 0.8]}}, "backward": {"rev-vdW-DF2_zero_point_change_to_the_top_eV": 0.02, "rev-vdW-DF2_prefactor_over_the_top_at_300_°C_per_s": "2.9e+13", "log10_rate_constant_per_s": {"rev-vdW-DF2": [6.0, 7.4, 8.3], "r²SCAN+rVV10": [4.3, 6.0, 7.2], "optB88-vdW": [7.1, 8.3, 9.1], "RPBE": [8.7, 9.6, 10.2], "range": [4.4, 3.6, 3.0], "range_without_RPBE": [2.8, 2.3, 1.9]}}, "from_the_gas": {"about": "Of an ideal gas that is trapped at every collision, and then either leaves or takes this step, on 15 sites a nm².", "collisions_per_site_and_s_at_10_Pa": [11000.0, 9600.0, 8900.0], "log10_chance_per_collision": {"rev-vdW-DF2": [-5.6, -5.2, -4.9], "r²SCAN+rVV10": [-5.4, -5.0, -4.7], "optB88-vdW": [-5.5, -5.1, -4.8], "RPBE": [-16.9, -14.5, -12.8], "range": [11.5, 9.5, 8.1], "range_without_RPBE": [0.2, 0.2, 0.2]}}}, "in_rev-vdW-DF2": {"apart": {"CH3CH2CH2CH3*": "no bond to the slab", "CH3CH2CH2CH2*": "C to 3 Ni; C to 1 Ni; H to 1 Ni", "H*": "H to 3 Ni"}, "along_the_path": {"before": {"eV_against_the_top_on_the_structures_mesh": -0.76, "parting_C11–H14_Å": 1.11, "bonded": "no bond to the slab"}, "top": {"eV_against_the_top_on_the_structures_mesh": 0.0, "parting_C11–H14_Å": 1.62, "bonded": "C to 1 Ni; H to 1 Ni"}, "after": {"eV_against_the_top_on_the_structures_mesh": -0.57, "parting_C11–H14_Å": 2.82, "bonded": "C to 1 Ni; H to 1 Ni; C to 3 Ni; H to 3 Ni"}}, "at_the_top": {"bonds_to_the_slab_Å": {"C11–Ni(s)": [2.1], "H14–Ni(s)": [1.56]}, "own_bonds_Å": {"C1–C5": 1.52, "C5–C8": 1.52, "C8–C11": 1.52}, "bader_charge_e": -0.12, "bader_charges_e": {"C1": 0.03, "C5": 0.04, "C8": 0.05, "C11": -0.15}, "work_function_eV": {"clean": 5.33, "with_it": 4.55}, "d_band_centre_of_the_bonded_atoms_when_clean_eV": -1.46, "moment_of_the_cell_μB": {"clean": 41.45, "with_it": 40.74}, "largest_move_of_a_slab_atom_Å": 0.2, "wavenumbers_cm-1": "855i 46 68 91 100 124 188 243 260 347 429 528 660 714 834 849 964 990 1021 1056 1110 1153 1210 1260 1271 1332 1363 1380 1387 1406 1444 1445 1576 2736 2852 2883 2918 2926 2935 2985 2992 3005", "structure_Å": "C1 0.00 0.00 3.80; H2 0.82 -0.72 3.93; H3 -0.75 -0.47 3.14; H4 -0.47 0.17 4.78; C5 0.50 1.31 3.20; H6 0.97 1.08 2.21; H7 1.30 1.75 3.81; C8 -0.61 2.33 2.99; H9 -1.45 1.87 2.45; H10 -1.02 2.62 3.98; C11 -0.18 3.61 2.29; H12 0.70 4.08 2.75; H13 -0.98 4.37 2.25; H14 0.80 3.06 1.13; Ni(s) -0.29 3.67 0.20"}}, "notes": ["In RPBE the reactant lies above the free molecule at this structure, so that method's rates here mean little.", "No barrier was sought between the gas and its adsorbed state."], "run_times": ["a search for a fragment's poses with the learned potential PET-MAD (78 atoms): 516 s on 16 vCPUs (AMD EPYC).", "a search for a step's saddles with the learned potential PET-MAD (78 atoms): 621 s on 16 vCPUs (AMD EPYC).", "rev-vdW-DF2 search for a saddle and its ends in our DFT code, with the learned potential PET-MAD choosing the steps, 2 runs (78 atoms): 722 to 1,498 s each on 16 vCPUs (AMD EPYC).", "rev-vdW-DF2 relaxation of a slab in our DFT code (64 atoms): 78 s on 16 vCPUs (AMD EPYC).", "rev-vdW-DF2 single point on a slab in our DFT code, with a search for lower electronic states, 3 runs (64 to 78 atoms): 123 to 237 s each on 16 vCPUs (AMD EPYC).", "r²SCAN+rVV10 single point on a slab in our DFT code, with a search for lower electronic states, 2 runs (64 to 78 atoms): 859 to 1,212 s each on 16 vCPUs (AMD EPYC, Intel Xeon).", "optB88-vdW single point on a slab in our DFT code, with a search for lower electronic states, 2 runs (64 to 78 atoms): 214 to 463 s each on 16 vCPUs (AMD EPYC, Intel Xeon).", "RPBE single point on a slab in our DFT code, with a search for lower electronic states, 2 runs (64 to 78 atoms): 187 to 274 s each on 16 vCPUs (Intel Xeon).", "searches for saddles and their ends with a learned potential, and not DFT (78 atoms): 19 s on one shared H100.", "rev-vdW-DF2 force constants of an adsorbate by finite differences in our DFT code, 3 runs (78 atoms): 718 to 1,988 s each on 16 vCPUs (AMD EPYC, Intel Xeon)."]}